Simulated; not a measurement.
{"formula": "RbYbSiS4", "space_group": "P2_12_12_1", "property": "Bader charges", "method": {"name": "r²SCAN+rVV10, with Bader's analysis of the density", "program": "our DFT code", "known_error": "In our tests on over 100 crystals, our DFT code's and VASP's mean charges of an element differed by 0.01 e in the median, and by about 0.3 e at most, in perchlorates, where our DFT code's match a calculation with all the electrons."}, "notes": ["A Bader charge is not an oxidation state: in a salt it's usually smaller, and in an alloy it also counts how the atoms share the space.", "Our own script averages the atoms' charges, and gives any maximum of the density on a bond between two like atoms of a non-metal or metalloid to those atoms.", "The values leave out spin–orbit coupling.", "The remaining notes are on the crystal's structure and ground state.", "r²SCAN binds trivalent Yb too weakly, by about 0.6 eV for each Yb atom beyond its usual error, and divalent YbCl₂ by 0.4, in our tests against measurement. It also puts Yb's filled 4f levels too high, which narrows the gap of a compound of divalent Yb or closes it.", "Beside the open 4f shell of trivalent Ce, Eu or Yb, the gap in r²SCAN+rVV10 usually opens at the 4f levels, and was 4 to 8 times too narrow in our tests on five oxides.", "r²SCAN+rVV10 can choose the wrong magnetic order, or give one to a crystal that really has none."], "caution": "The crystal's structure or ground state is in some doubt; see the notes after the results.", "structure": {"cell": {"a": 6.322, "b": 6.598, "c": 16.765}, "sites": [["Rb", "4a", 0.0201, 0.0072, 0.0316], ["Yb", "4a", 0.2124, 0.032, 0.7754], ["Si", "4a", 0.2127, 0.5161, 0.1643], ["S", "4a", 0.05, 0.0149, 0.4123], ["S", "4a", 0.0614, 0.2521, 0.6433], ["S", "4a", 0.102, 0.5727, 0.2816], ["S", "4a", 0.1049, 0.7529, 0.653]], "relaxed_in": "r²SCAN+rVV10", "starting_structure": "a guess, made by putting other elements into another crystal's structure, and relaxing or resizing it with learned potentials"}, "values": {"mean_charges_e": {"Rb": 0.85, "Yb": 1.88, "Si": 2.71, "S": -1.36}, "mean_basin_volumes_Å3": {"Rb": 28.4, "Yb": 14.7, "Si": 5.3, "S": 31.5}}, "ground_state": {"method": "r²SCAN+rVV10", "program": "our DFT code", "energy_above_hull_meV_per_atom": 0, "magnetic_order": "antiferromagnetic"}, "notes_on_the_results": {"notes": ["The remaining notes are on the crystal's structure and ground state.", "Learned potentials relaxed some other structures of this formula and put them higher, and DFT didn't calculate them, so one may still be lower.", "The ground state's band edges weren't searched for again with spin–orbit coupling, so its gap with that may be too wide."]}, "run_times": {"this_property": ["Our DFT code, r²SCAN+rVV10 single point with Bader charges (56 atoms, 32 k-points, spin-polarised): 11 min on 16 vCPUs (Intel Xeon)."]}}